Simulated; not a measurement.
{"formula": "Ba2CaS3", "space_group": "P-3m1", "property": "relaxed structure and formation energy", "method": {"name": "r²SCAN+rVV10", "program": "dft", "known_error": "On compounds with a large volume per atom in our tests, it missed measured formation enthalpies by 0.06 eV per atom and volumes by 1.7% on average. Its competing phases and elements may have used one too. Put on one zero, their energies agreed within 0.13 meV per atom in nine of ten, but about one magnetic run in fifty ended in another state."}, "notes": ["A learned potential took the relaxation's first steps, and DFT finished it. No distortion of lower symmetry was looked for, except any that an order of spins or orbitals brings, so the crystal may be unstable against one.", "The hull is built from a list of measured and predicted phases of these elements, in the same method. Most of those were relaxed by a learned potential and then loosely by DFT, which in a few left the potential's cell as it was.", "A label such as S1 counts that element's sites, in the structure's order.", "The formation energy is relative to bcc Ba, fcc Ca and orthorhombic S₈.", "Our list of phases has no other structure of this formula, so none was compared.", "The gap in r²SCAN+rVV10 is typically 20 to 30% too narrow, by our tests."], "structure": {"cell": {"a": 4.341, "c": 10.723}, "sites": [["Ba", "2d", "1/3", "2/3", 0.3216], ["Ca", "1a", 0, 0, 0], ["S", "1b", 0, 0, 0.5], ["S", "2d", "1/3", "2/3", 0.8567]], "relaxed_in": "r²SCAN+rVV10", "before_relaxation": {"source": "a calculated one from the Open Quantum Materials Database", "space_group": "P-3m1", "cell": {"a": 4.38, "c": 10.774}, "sites": [["Ba", "2d", "1/3", "2/3", 0.3213], ["Ca", "1a", 0, 0, 0], ["S", "1b", 0, 0, 0.5], ["S", "2d", "1/3", "2/3", 0.8576]]}}, "values": {"formation_energy_eV_per_atom": -2.415, "energy_above_hull_meV_per_atom": 46, "cohesive_energy_eV_per_atom": 5.06, "band_gap_eV": 2.41, "gap_is_direct": false, "least_direct_gap_eV": 2.74, "density_g_per_cm3": 3.9, "volume_Å3_per_atom": 29.16, "magnetic_order": "none", "dimensions_of_bonding": 3, "is_polar": false, "nearest_neighbours_Å": {"Ca–S": 2.94, "Ba–S": 3.15}, "neighbours": {"Ba": "6 S at 3.15 Å [BaS₆ octahedron]", "Ca": "6 S at 2.94 Å [CaS₆ octahedron, angles 85 to 95°]", "S1": "6 Ba at 3.15 Å", "S2": "3 Ca at 2.94 Å and 3 Ba at 3.15 Å"}, "lowest_mixture_of_other_formulas": [{"formula": "BaS", "space_group": "Fm-3m", "share_of_atoms": 0.667, "formation_energy_eV_per_atom": -2.448, "structure_is_from": "the Materials Project"}, {"formula": "CaS", "space_group": "Fm-3m", "share_of_atoms": 0.333, "formation_energy_eV_per_atom": -2.485, "structure_is_from": "the Materials Project"}], "energy_above_that_mixture_meV_per_atom": 46}, "notes_on_the_results": {"notes": ["Through its 6 S, Ba shares edges with 9 Ba and 3 Ca, and corners with 3 Ba (Ba–S–Ba 180°) and 3 Ca. Through its 6 S, Ca shares edges with 6 Ba and 6 Ca, and corners with 6 Ba.", "No moments survive from a start with parallel spins.", "The band gap is indirect, from Γ to M. The least direct gap lies at M."]}, "run_times": {"relaxation_and_ground_state": ["The learned potential PET-MAD, first guess at the structure, which DFT may not use (6 atoms): 12 s on 4 vCPUs (Intel Xeon).", "r²SCAN+rVV10 single point, 2 runs (6 atoms): 8 s (81 k-points, spin-polarised) and 10 s (243 k-points) on 4 vCPUs (AMD EPYC).", "r²SCAN+rVV10 relaxation (6 atoms, 81 k-points, 5 steps): 11 s on 4 vCPUs (AMD EPYC).", "r²SCAN+rVV10 single point with band energies, 2 runs (6 atoms, 81 k-points): 3 s (bands at 11 k-points) and 10 s (bands at 58 k-points) on 4 vCPUs (AMD EPYC).", "Together these used 3.6 vCPU-minutes."]}}